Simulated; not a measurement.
{"material": "amorphous Ti₆₂Hf₃₀Ta₈ oxide", "nominal_atomic_percent": {"Hf": 9.87, "O": 67.11, "Ta": 2.63, "Ti": 20.39}, "how_its_cells_were_made": "The learned potential PET-MAD-S 1.6 cooled 6 melts of about 99 atoms (starting temperature 3600 to 4400 K) at 79 to 96 K/ps, with its pressure corrected to DFT's, to 45% of their starting temperature, and then to 300 K in a few ps. VASP, in r²SCAN+rVV10 without spin, then relaxed each glass's atoms and volume at 0 K. Springs kept the hot anions from pairing. So fast a quench leaves more disorder than a real glass has, and the composition may really crystallise or unmix.", "cell": "Number 1 of 6. One cell's values scatter about the glass's.", "atoms_in_the_cell": {"Hf": 10, "O": 67, "Ta": 2, "Ti": 21}, "structure": {"method": "A learned potential's quench, last relaxed in r²SCAN+rVV10 by our DFT code.", "cubic_cell_side_angstrom": 10.696, "positions_angstrom": {"Hf": [[0.89, 7.97, 8.47], [1.3, 2.77, 5.99], [8.38, 9.07, 7.17], [5.01, 5.75, 1.51], [4.92, 3.65, 9.72], [2.22, 1.4, 10.61], [10.41, 1.97, 2.2], [3.11, 8.6, 0.34], [0.06, 9.43, 1.37], [1.54, 4.57, 10.04]], "O": [[9.88, 3.96, 2.31], [9.94, 7.71, 1.9], [6.61, 0.32, 9.89], [1.42, 3.02, 1.21], [6.93, 10.66, 7.25], [10.26, 9.42, 8.11], [9.48, 7.99, 5.84], [3.51, 10.54, 0.51], [10.49, 6.37, 8.06], [9.01, 2.22, 0.65], [9.27, 0.19, 6.4], [9.45, 6.06, 3.66], [0.05, 9.54, 3.66], [7.63, 0.59, 4.53], [5.53, 5.94, 10.14], [5.45, 3.79, 5.43], [2.43, 8.95, 7.69], [9.53, 9.84, 10.53], [2.63, 9.74, 5.27], [1.21, 7.34, 4.22], [6.07, 3.9, 1.03], [1.13, 0.76, 6.72], [4.77, 8.94, 9.71], [10.11, 2.5, 7.02], [2.44, 6.77, 6.38], [6.86, 6.12, 5.42], [1.0, 0.61, 1.42], [3.14, 0.46, 8.83], [2.06, 8.96, 2.06], [4.21, 7.49, 1.4], [2.86, 3.07, 9.66], [1.49, 4.13, 7.82], [8.71, 1.12, 9.02], [5.21, 1.84, 8.57], [10.29, 2.2, 4.29], [4.8, 7.2, 7.58], [4.48, 4.54, 8.02], [2.85, 4.43, 5.67], [8.31, 4.81, 7.35], [6.89, 1.17, 1.94], [7.07, 3.32, 9.37], [0.68, 1.18, 9.42], [1.18, 8.55, 10.37], [3.7, 5.39, 3.22], [7.41, 8.02, 8.61], [0.62, 5.71, 0.72], [4.57, 9.94, 6.69], [1.31, 4.89, 3.47], [4.34, 7.46, 4.78], [8.06, 8.45, 3.62], [7.28, 9.54, 1.19], [5.8, 9.53, 3.76], [9.25, 0.2, 2.14], [8.24, 3.71, 4.66], [6.84, 8.69, 5.85], [4.29, 2.91, 2.92], [3.38, 4.64, 0.8], [6.39, 6.48, 2.77], [3.21, 1.98, 6.45], [7.42, 2.43, 6.65], [0.09, 4.55, 5.74], [2.22, 2.6, 4.08], [4.6, 1.87, 0.27], [5.05, 1.15, 4.83], [8.5, 5.36, 0.46], [10.18, 4.0, 9.45], [2.34, 6.22, 9.12]], "Ta": [[8.22, 0.34, 0.27], [6.26, 7.51, 4.32]], "Ti": [[10.34, 0.79, 8.01], [7.0, 1.58, 8.24], [4.14, 2.67, 4.9], [9.82, 5.88, 1.62], [8.57, 3.76, 10.32], [7.36, 10.1, 2.88], [2.95, 5.28, 7.47], [5.78, 7.46, 9.09], [8.78, 1.69, 5.5], [1.77, 9.02, 3.88], [5.56, 2.35, 1.76], [2.87, 0.2, 6.98], [9.89, 4.37, 4.13], [9.78, 7.89, 4.11], [4.76, 0.22, 9.76], [10.07, 4.69, 7.57], [7.1, 4.37, 5.94], [3.76, 8.22, 6.47], [2.52, 5.92, 4.54], [2.56, 3.88, 2.54], [6.06, 10.48, 5.54]]}}, "density": {"method": "The volume that VASP's r²SCAN+rVV10 gave after the learned potential's quench.", "known_error": "It was 4% from the measured density (root mean square) in 45 oxide glasses and dense films.", "g_per_cm3": 5.73}, "thermal_conductivity": {"method": "Calculated by the harmonic theory of Allen and Feldman, in r²SCAN+rVV10 without spin, by our plane-wave PAW DFT code. That relaxed the cell's atoms again at its volume, to 0.003 eV/Å, and found its force constants by perturbation theory, at 500 eV and Γ. They were interpolated to 4×4×4 wavevectors, with the long-ranged forces of the Born charges. A mode's diffusivity sums its couplings to the others by the heat flux, and we gave that sum's delta function a Gaussian's standard deviation of 1.2 meV, which is four spacings of the lower half of the modes. The modes have Bose–Einstein statistics, and the structure is frozen at every temperature. Anharmonicity, the long free paths of sound waves, any electrons' heat and a film's interfaces are left out.", "known_error": "It usually reads low, and it failed its check on films. For about 55 bulk oxide glasses at room temperature, it gave a median 0.8 of the measured value, and 0.65 to 1.1 for eight in ten. About a quarter of those were measured as diffusivities, which we multiplied by our own heat capacities. For 19 oxide and nitride films the median was 0.8 too, but that range was 0.5 to 1.6, and it predicted the changes between one laboratory's films no better than assuming none. In–Zn and In–Ga–Zn oxides read 0.45 to 0.75, and no oxide of Hf or Zr could be checked. Other temperatures are nearly unchecked, and the cold values can be much lower still, as Si₃N₄'s was at 100 K.", "at_300_k_w_per_m_k": 0.894, "along_x_y_and_z_at_300_k_w_per_m_k": [0.914, 0.904, 0.865], "by_temperature_w_per_m_k": {"100 K": 0.388, "150 K": 0.57, "200 K": 0.712, "250 K": 0.817, "300 K": 0.894, "400 K": 0.995, "500 K": 1.05, "600 K": 1.09}}, "dielectric_response": {"method": "Perturbation theory in r²SCAN+rVV10 by our DFT code, on a shifted 2×2×2 mesh, with the ions' part from the harmonic modes at Γ. One soft mode can dominate that part in a cell.", "known_error": "These weren't themselves checked against measurements. In 356 oxide cells both constants were a median 2% above those of a method in VASP, whose static constant erred by about 25% against measured oxides. That one was 1.6 to 1.8 times too high for five of nine films with much La or Zr, and only 0.4 to 0.6 of the four highest measured constants, those of Nb₂O₅, SrTa₂O₆, LaLuO₃ and a bismuth borate.", "electronic_dielectric_constant": 4.92, "static_dielectric_constant": 28.3, "mean_born_charges_e": {"Hf": 5.34, "O": -2.57, "Ta": 6.26, "Ti": 5.06}}, "run_times": ["r²SCAN+rVV10 relaxation, perturbation theory with a field and Allen–Feldman sums in our DFT code (100 atoms): 771 s on 16 vCPUs (AMD EPYC)."]}